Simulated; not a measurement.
{"formula": "Ca2Ni4Ga3Ge", "space_group": "P-4m2", "property": "plasma frequency and Fermi velocity", "method": {"name": "r²SCAN", "program": "The DFT code and BoltzTraP2 26.3.1", "known_error": "In our tests on 28 metals, its plasma frequencies missed the measured ones by 13% in the median and were mostly too high, most of all in the magnets Fe and FeSn, at 1.7 and 2.6 times the measured."}, "notes": ["BoltzTraP2 interpolated the bands from 780 irreducible k-points. The sums over the Fermi surface are at 300 K, without spin–orbit coupling. The plasma frequency is Drude's, unscreened. All electrons are taken to have one mean free path λ, which isn't calculated. Correlations that make electrons heavier are left out.", "These are the figures of the magnetic order that is given, and can change much with that order."], "caution": "The crystal's structure or ground state is in some doubt; see the notes after the results.", "values": {"plasma_frequency_eV": 4.25, "rms_fermi_velocity_1e5_m_per_s": 4.45, "resistivity_times_mean_free_path_1e-16_ohm_m2": 13.4, "lowest_plasma_frequency_eV": 3.25, "highest_plasma_frequency_eV": 4.67, "resistivity_times_mean_free_path_along_best_axis_1e-16_ohm_m2": 10.9, "resistivity_times_mean_free_path_along_worst_axis_1e-16_ohm_m2": 25.4, "spin_polarisation_of_current_percent": 17}, "structure": {"cell": {"a": 4.127, "c": 9.599}, "sites": [["Ca", "2g", 0, 0.5, 0.2473], ["Ni", "1a", 0, 0, 0], ["Ni", "1b", 0.5, 0.5, 0], ["Ni", "2g", 0, 0.5, 0.6271], ["Ga", "1c", 0.5, 0.5, 0.5], ["Ga", "2g", 0, 0.5, 0.8762], ["Ge", "1d", 0, 0, 0.5]], "relaxed_in": "r²SCAN", "starting_structure": "a calculated one from the Alexandria database"}, "ground_state": {"method": "r²SCAN", "program": "dft", "energy_above_hull_meV_per_atom": 59, "magnetic_order": "ferromagnetic"}, "notes_on_the_results": {"notes": ["The plasma frequency is 4.67 eV in the ab plane and 3.25 along c, with a root mean square of 4.25.", "The resistivity times λ is 10.9 × 10⁻¹⁶ Ω m² in the ab plane and 25.4 along c, with a harmonic mean of 13.4.", "The mean plasma frequency is 3.25 eV for the majority spin and 2.74 eV for the minority spin, which add in squares. In these sums the two spins have 0.26 and 0.31 states per eV and atom, with root-mean-square velocities of 5.01 and 3.90 × 10⁵ m/s. With one relaxation time, the current's spin polarisation is 17%, in favour of the majority spin.", "The remaining notes are on the crystal's structure and ground state.", "DFT often gives a metal weak moments that the real one lacks, so this one's may not be real."]}, "run_times": {"this_property": ["r²SCAN single point with band energies, 8 runs (10 atoms, 576 k-points, spin-polarised): from 34 s (bands at 56 k-points) to 1.7 min (bands at 312 k-points) on 16 vCPUs (AMD EPYC), summing to 8.7 min.", "BoltzTraP2, band interpolation and Boltzmann transport, 4 runs (10 atoms, 21 bands): from 10 s (56 irreducible k-points) to 13 s (780 irreducible k-points) on 4 vCPUs, summing to 48 s.", "Together these used 2.4 vCPU-hours."]}}